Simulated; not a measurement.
{"material": "amorphous In₁₂Ge₁₁Te₇₇", "nominal_atomic_percent": {"Ge": 11.0, "In": 12.0, "Te": 77.0}, "how_its_cells_were_made": "A learned potential (a NEP) cooled 6 melts of about 100 atoms (starting temperature 1200 K) at 0.7 K/ps, under 0.3 GPa, and another, PET-MAD, annealed them. VASP, in r²SCAN+rVV10 without spin, then relaxed each glass's atoms and volume at 0 K. The melts were cooled under a load, which was chosen to bring six trial glasses near their measured densities. So fast a quench leaves more disorder than a real glass has, and the composition may really crystallise or unmix.", "cell": "Number 4 of 6. One cell's values scatter about the glass's.", "atoms_in_the_cell": {"Ge": 11, "In": 12, "Te": 77}, "structure": {"method": "A learned potential's quench, last relaxed in r²SCAN+rVV10 by our DFT code.", "cubic_cell_side_angstrom": 15.261, "positions_angstrom": {"Ge": [[14.09, 9.19, 9.89], [3.32, 5.22, 3.33], [8.69, 11.09, 14.6], [15.05, 5.04, 4.13], [9.76, 14.85, 14.53], [4.44, 11.23, 6.1], [6.48, 12.07, 9.3], [3.01, 11.95, 4.23], [1.25, 10.28, 12.69], [5.34, 10.18, 12.54], [12.02, 11.74, 8.46]], "In": [[7.78, 14.89, 10.97], [8.56, 1.58, 2.71], [4.72, 15.05, 7.75], [11.85, 2.61, 0.39], [6.44, 8.39, 3.42], [14.45, 10.06, 5.82], [0.57, 6.91, 12.65], [10.27, 3.09, 11.49], [3.3, 3.91, 6.77], [6.8, 13.28, 2.1], [14.28, 9.44, 0.89], [6.55, 3.13, 9.8]], "Te": [[1.36, 9.91, 3.99], [9.92, 10.51, 1.59], [10.19, 8.52, 7.3], [9.84, 14.46, 1.86], [13.49, 5.44, 9.67], [4.4, 0.59, 0.58], [11.26, 9.57, 9.78], [12.49, 9.55, 14.03], [13.02, 2.96, 10.72], [14.91, 11.96, 2.1], [12.74, 2.05, 6.34], [12.7, 14.62, 5.57], [9.05, 5.31, 5.28], [0.26, 2.34, 5.21], [14.59, 11.69, 8.14], [13.13, 7.17, 11.88], [14.04, 15.07, 9.44], [1.96, 14.89, 1.37], [1.42, 8.67, 14.78], [1.74, 8.62, 10.69], [5.9, 5.45, 3.06], [3.06, 2.71, 3.98], [13.49, 4.84, 15.25], [14.67, 7.77, 7.46], [7.33, 0.58, 13.65], [9.61, 5.94, 11.49], [9.84, 14.49, 5.59], [2.93, 11.48, 8.2], [12.55, 11.45, 4.21], [1.21, 2.36, 7.84], [0.69, 13.7, 10.99], [5.95, 0.45, 3.21], [7.11, 5.89, 9.01], [0.71, 4.14, 12.91], [5.67, 2.24, 7.03], [1.93, 5.83, 1.27], [11.57, 1.03, 13.31], [5.09, 14.09, 10.42], [5.37, 8.82, 6.04], [10.53, 12.59, 13.48], [3.85, 3.51, 10.68], [13.35, 0.69, 2.04], [2.07, 14.11, 7.44], [7.66, 3.24, 12.77], [3.81, 5.69, 8.98], [9.98, 5.69, 8.71], [13.17, 5.67, 5.95], [4.08, 11.99, 1.91], [9.32, 3.64, 1.02], [13.69, 7.74, 3.04], [5.08, 9.18, 1.04], [0.7, 0.21, 13.14], [6.44, 12.93, 6.65], [8.52, 9.02, 12.95], [9.31, 7.84, 4.15], [6.65, 12.69, 14.59], [5.5, 9.73, 9.79], [6.47, 5.61, 6.21], [10.56, 11.25, 6.3], [2.77, 3.69, 14.74], [8.51, 6.99, 14.75], [12.14, 3.69, 4.0], [0.44, 2.08, 1.01], [2.1, 6.3, 5.37], [8.69, 12.26, 10.7], [8.96, 1.56, 9.34], [3.13, 11.96, 12.87], [14.07, 11.41, 12.52], [11.75, 6.07, 1.89], [11.64, 13.89, 9.93], [13.54, 13.74, 0.29], [9.11, 1.83, 5.44], [8.02, 11.13, 3.48], [2.01, 14.36, 4.56], [5.65, 6.67, 14.93], [3.32, 1.08, 13.0], [4.44, 7.57, 12.56]]}}, "density": {"method": "The volume that VASP's r²SCAN+rVV10 gave after the learned potential's quench.", "known_error": "It was about 4% under the measured density in 32 chalcogenide glasses and films.", "g_per_cm3": 5.61}, "thermal_conductivity": {"method": "Calculated by the harmonic theory of Allen and Feldman, in r²SCAN+rVV10 without spin, by our plane-wave PAW DFT code. That relaxed the cell's atoms again at its volume, to 0.003 eV/Å, and found its force constants by perturbation theory, at 300 eV and Γ. They were interpolated to 4×4×4 wavevectors, with the long-ranged forces of the Born charges. A mode's diffusivity sums its couplings to the others by the heat flux, and we gave that sum's delta function a Gaussian's standard deviation of 0.27 meV, which is four spacings of the lower half of the modes. The modes have Bose–Einstein statistics, and the structure is frozen at every temperature. Anharmonicity, the long free paths of sound waves, any electrons' heat and a film's interfaces are left out.", "known_error": "It usually reads low, and it failed its check on changes. For about 35 chalcogenide glasses and films at room temperature, it gave a median of about 0.75 of the measured value, and 0.6 to 1.15 for eight in ten. Most bulk selenides read about 0.7, as did Ge₂Sb₂Te₅, the best-measured film, while one laboratory's films and two Te-rich glasses mostly read high. It followed the changes among bulk Ge–Ga–Se glasses, but among like tellurides it did worse than assuming none. Other temperatures are unchecked, and many such glasses soften or crystallise below 600 K.", "at_300_k_w_per_m_k": 0.135, "along_x_y_and_z_at_300_k_w_per_m_k": [0.129, 0.144, 0.131], "by_temperature_w_per_m_k": {"100 K": 0.127, "150 K": 0.132, "200 K": 0.133, "250 K": 0.134, "300 K": 0.135, "400 K": 0.135, "500 K": 0.135, "600 K": 0.135}}, "dielectric_response": {"method": "Perturbation theory in r²SCAN+rVV10 by our DFT code, on one shifted k-point, with the ions' part from the harmonic modes at Γ. One soft mode can dominate that part in a cell.", "known_error": "These weren't checked against measurements, and defect levels in a quenched cell's gap can inflate them. In 99 chalcogenide cells the electronic constant was a median 6% above that of a method in VASP, and the static one 9%. In this cell, the program warned that the k-points may be too few for this response.", "electronic_dielectric_constant": 16.0, "static_dielectric_constant": 37.3, "mean_born_charges_e": {"Ge": 2.25, "In": 2.97, "Te": -0.78}}, "run_times": ["r²SCAN+rVV10 relaxation, perturbation theory with a field and Allen–Feldman sums in our DFT code (100 atoms): 3,348 s on 16 vCPUs (AMD EPYC)."]}